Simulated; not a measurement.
{"formula": "Ce(H2PO2)3·H2O", "space_group": "P-1", "property": "orbital make-up of the electronic states", "method": {"name": "r²SCAN+rVV10, with Löwdin's projections of the states", "program": "our DFT code", "known_error": "In our tests on 61 crystals, our DFT code and VASP agreed within 0.05 eV on a centre and 1 point on a share nine times in ten, but another choice of orbitals often changes a share by 10 to 60% of itself, and typically moves a centre by 0.1 eV, or by 0.3 for an early metal's d and 0.7 for a metal's p."}, "notes": ["Our DFT code projects the states on free atoms' orbitals, made orthogonal by Löwdin's method, and our own script averages over energy, so counts and shares are approximate.", "A shell's centre is the mean energy of the middle 80% of its filled states, over all its element's atoms, and its marks are the means around their 10% and 90% points. Its count includes its share of the bonds, so a formally empty shell has one too.", "Energies are from the valence-band top, and states are counted down to −12 eV. A shell may have gaps between its marks, so its centre is a mean and needn't be a level. Weight in a distant band can pull a mark far out, and the centre too.", "The shares of the highest filled and the lowest empty state are means over any states that are degenerate with them. Those within 0.3 eV can differ, since a flatter band nearby can outweigh that state.", "The rest of the states lies in shells that aren't named, such as most elements' outer s, or in no orbital, as between the atoms. Most metals' empty p shells aren't projected on, so their neighbours' counts and shares take in part of that weight.", "The d shell of Ce is wide enough to take in part of the neighbours' states, so its weight in the filled states can be too high.", "These states are calculated without spin–orbit coupling, which would split Ce 4f.", "The remaining notes are on the crystal's structure and ground state.", "r²SCAN leaves the 4f electron of trivalent Ce at the Fermi level, which can make an insulator a metal. A partly filled 4f shell has several states in r²SCAN, and a calculation can end in one that is up to 0.1 eV per atom above the lowest.", "r²SCAN+rVV10 can choose the wrong magnetic order, or give one to a crystal that really has none."], "caution": "Some of these results are doubtful; see the notes after them.", "structure": {"cell": {"a": 7.096, "b": 7.941, "c": 8.68, "alpha": 109.99, "beta": 98, "gamma": 105.84}, "sites": [["Ce", "2i", 0.1517, 0.3132, 0.3726], ["H", "2i", 0.0561, 0.3553, 0.8787], ["H", "2i", 0.1922, 0.7907, 0.4685], ["H", "2i", 0.1751, 0.9958, 0.5483], ["H", "2i", 0.2288, 0.1707, 0.9155], ["H", "2i", 0.3545, 0.6539, 0.9216], ["H", "2i", 0.3744, 0.8867, 0.8319], ["H", "2i", 0.4549, 0.8614, 0.2539], ["H", "2i", 0.4486, 0.5653, 0.1246], ["P", "2i", 0.0337, 0.1866, 0.9068], ["P", "2i", 0.3543, 0.6927, 0.7748], ["P", "2i", 0.4675, 0.7018, 0.2866], ["O", "2i", -0.0103, 0.2173, 0.0782], ["O", "2i", 0.1176, 0.9788, 0.2451], ["O", "2i", 0.1377, 0.8698, 0.5523], ["O", "2i", 0.1513, 0.5706, 0.6466], ["O", "2i", 0.285, 0.63, 0.3482], ["O", "2i", 0.323, 0.2443, 0.603], ["O", "2i", 0.4646, 0.337, 0.2882]], "relaxed_in": "r²SCAN+rVV10", "starting_structure": "a measured one from the Crystallography Open Database"}, "values": {"filled_shells": {"Ce 5d": {"electrons_per_atom": 1.0, "centre_eV": -6.6, "lower_mark_eV": -8.6, "upper_mark_eV": -4.6}, "Ce 4f": {"electrons_per_atom": 1.2, "centre_eV": -0.33, "lower_mark_eV": -4.6, "upper_mark_eV": 0.0}, "H 1s": {"electrons_per_atom": 0.8, "centre_eV": -6.9, "lower_mark_eV": -11.1, "upper_mark_eV": -3.8}, "P 3p": {"electrons_per_atom": 1.8, "centre_eV": -8.09, "lower_mark_eV": -9.7, "upper_mark_eV": -6.6}, "O 2p": {"electrons_per_atom": 4.9, "centre_eV": -5.67, "lower_mark_eV": -8.6, "upper_mark_eV": -4.0}}, "shares_within_0.3_eV_of_the_valence_band_top_percent": {"Ce 4f": 98, "O 2p": 1}, "shares_within_0.3_eV_of_the_conduction_band_bottom_percent": {"Ce 4f": 97, "O 2p": 1, "Ce 5d": 1, "the rest": 1}, "shares_of_the_highest_filled_state_percent": {"Ce 4f": 98, "O 2p": 1}, "shares_of_the_lowest_empty_state_percent": {"Ce 4f": 97, "Ce 5d": 1, "O 2p": 1, "the rest": 1}, "other_spins_edge_below_the_valence_band_top_eV": 3.48, "other_spins_edge_above_the_conduction_band_bottom_eV": 0.85, "top_and_bottom_have_opposite_spins": false}, "ground_state": {"method": "r²SCAN+rVV10", "program": "our DFT code", "energy_above_hull_meV_per_atom": 54, "magnetic_order": "ferromagnetic", "kind_of_order_is_decided_in_this_method": false}, "notes_on_the_results": {"notes": ["What a shell has below the lowest energy that is counted, as in the 2s bands of N, O and F, is left out, so its count can be short. That limit may run through a band here, so the marks and centres of H 1s may depend on it.", "The remaining notes are on the crystal's structure and ground state.", "The magnetic order is undecided, since the lowest states are too close to rank with confidence.", "Beside the open 4f shell of trivalent Ce, the gap in r²SCAN+rVV10 usually opens at the 4f levels, and one of this size was typically a third of HSE06's in our tests."]}, "run_times": {"this_property": ["Our DFT code, r²SCAN+rVV10 single point with density of states (38 atoms, 4×4×4 k-mesh, 504-point k-mesh for the density of states, spin-polarised): 7.5 min on 16 vCPUs (AMD EPYC)."]}}